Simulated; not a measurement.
{"formula": "K3LaBi2O6", "space_group": "P-3m1", "property": "spin–orbit splittings at the band edges", "method": {"name": "r²SCAN with spin–orbit coupling", "program": "dft", "known_error": "In our tests on 11 semiconductors with no atom heavier than tellurium, r²SCAN's split-off energies were typically 5% under the measured ones (in Carrier and Wei, arXiv:cond-mat/0403409), while its gaps are usually too narrow, and its spin splittings have had only one test against measurement (Sakano et al., arXiv:1205.3005)."}, "notes": ["The bands, and so the gap, were made self-consistent with spin–orbit coupling, with no atom moved.", "The crystal has an inversion, which with time reversal keeps every level twofold, so no band's spins are split.", "Coordinates of k are in the reciprocal axes of the conventional cell."], "structure": {"cell": {"a": 6.328, "c": 7.131}, "sites": [["K", "1a", 0, 0, 0], ["K", "2d", "1/3", "2/3", 0.3774], ["La", "1b", 0, 0, 0.5], ["Bi", "2d", "1/3", "2/3", 0.851], ["O", "6i", 0.1737, 0.8263, 0.703]], "relaxed_in": "r²SCAN", "starting_structure": "a guess, made by putting other elements into another crystal's structure, and relaxing or resizing it with learned potentials"}, "values": {"r²SCAN_gap_without_the_coupling_eV": 3.48, "r²SCAN_gap_with_the_coupling_eV": 3.47, "valence_top_at": "near k = (0.46, 0.08, 0.5)", "conduction_bottom_at": "K", "valence_spin_splitting_meV": 0, "valence_spin_splitting_coefficient_α_eV_Å": 0, "conduction_spin_splitting_meV": 0, "conduction_spin_splitting_coefficient_α_eV_Å": 0}, "ground_state": {"method": "r²SCAN", "program": "dft", "energy_above_hull_meV_per_atom": 0, "magnetic_order": "none"}, "notes_on_the_results": {"notes": ["Without the coupling, neither edge is a threefold level that lies clear of the other bands, so no split-off energy is given.", "The remaining notes are on the crystal's structure and ground state.", "Without spin–orbit coupling, a wide gap in r²SCAN of an oxide of Bi is typically within about 10% of the measured edge of absorption."]}, "run_times": {"this_property": ["r²SCAN+SOC single point with band energies (12 atoms, 4×4×4 k-mesh, with a search for the band edges over many further k-points): 11 s on 16 vCPUs (Intel Xeon)."]}}